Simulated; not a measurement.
{"formula": "Zr4CuGa", "space_group": "P4/mcc", "property": "electric field gradients and quadrupole couplings", "method": {"name": "r²SCAN", "program": "dft", "known_error": "In our tests on 74 crystals, none a known magnet or with a U, 83 quadrupole couplings lay typically 10% from the measured ones, but small ones can be far off, and in four salts with nearly degenerate d orbitals Fe's Mössbauer splittings were mostly 1.6 to 3 times too large."}, "notes": ["The gradients are for atoms at rest. Vzz is the tensor's principal value of largest size. A coupling is the size of eQVzz/h, for the isotope's tabulated quadrupole moment Q (Stone, IAEA, INDC(NDS)-0833, 2021).", "The gradients are those of the magnetic state, whose order, uneven filling of the orbitals or slight distortion can give a site a gradient or an asymmetry that the structure's symmetry forbids. Where it makes a site's atoms differ, the largest is given. An NQR line leaves out the hyperfine field of that order, which would split it."], "caution": "Some of these results are doubtful; see the notes after them.", "structure": {"cell": {"a": 6.701, "c": 5.295}, "sites": [["Zr", "8m", 0.1535, 0.3417, 0], ["Cu", "2a", 0, 0, 0.25], ["Ga", "2c", 0.5, 0.5, 0.25]], "relaxed_in": "r²SCAN", "starting_structure": "a calculated one from the Alexandria database"}, "values": {"sites": {"Zr": {"Vzz_1e21_V_per_m2": 6.21, "asymmetry": 0.62, "isotope": "91Zr", "quadrupole_coupling_size_MHz": 26.4, "highest_NQR_line_MHz": 7.45}, "Cu": {"Vzz_1e21_V_per_m2": 1.53, "asymmetry": 0.0, "Vzz_axis": "along c (towards a neighbouring Cu)", "isotope": "63Cu", "quadrupole_coupling_size_MHz": 8.13, "highest_NQR_line_MHz": 4.07}, "Ga": {"Vzz_1e21_V_per_m2": 6.8, "asymmetry": 0.0, "isotope": "69Ga", "quadrupole_coupling_size_MHz": 28.1, "highest_NQR_line_MHz": 14.1}}}, "ground_state": {"method": "r²SCAN", "program": "dft", "energy_above_hull_meV_per_atom": 30, "magnetic_order": "ferromagnetic", "kind_of_order_is_decided_in_this_method": false}, "notes_on_the_results": {"notes": ["By Löwdin's projections, Cu's d orbitals hold 9.64 electrons, and dxy + dx²−y² − (dxz + dyz)/2 − dz² is −0.01, with z along the axis of Vzz. These counts move charge from anions to cations, so they compare only between sites with like neighbours, and to about 0.03 electron. A positive imbalance makes Vzz more positive, but uneven p orbitals, which aren't counted, often outweigh it.", "At Zr and Ga, a coarser mesh of k-points may change the gradient by up to a quarter, or by 0.04 × 10²¹ V/m² where it is small.", "The remaining notes are on the crystal's structure and ground state.", "Another structure of this formula, one from Alexandria in space group I422, lies 12 meV per atom below the crystal.", "The magnetic order is undecided, since the lowest states are too close to rank with confidence. DFT often gives a metal weak moments that the real one lacks, so this one's may not be real."]}, "run_times": {"this_property": ["r²SCAN single point with electric field gradients, 2 runs (12 atoms, spin-polarised): 45 s (360 k-points) and 56 s (768 k-points) on 16 vCPUs (Intel Xeon).", "r²SCAN single point (12 atoms, 360 k-points, spin-polarised): 27 s on 16 vCPUs (AMD EPYC).", "Together these used 34 vCPU-minutes."]}}